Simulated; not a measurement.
{"subject": "A step of wet etching: the Si–N bond of Si(OH)₃–NHSi(OH)₃, attacked in water by HF₂⁻, with 3 further water molecules", "context": "The cluster is a free molecule that stands for one site of silicon nitride, with no lattice to hold it. The etchant is met in buffered and dilute HF. Clusters and etchants are crossed systematically, so this needn't be a workable etch, and one step's rate isn't a film's etch rate.", "cluster_smiles": "O[Si](O)(O)[NH:2][Si:1](O)(O)O", "etchant_smiles": "[F-:3].F", "numbered_atoms": "1 is the centre, 2 leaves it, and 3 or an atom like it attacks. Protons on N, O, S and halogens are free to move, so the names are of the starting forms.", "total_charge": -1, "method": {"search": "A learned potential (OrbMol-v2), with a correction for the solvent that we fitted to DFT, searched at random for the complexes, intermediates and saddles, with protons passing directly or by way of the other molecules. It kept only paths on which the named etchant breaks the named bond, though a water may bind the centre too, and which leave the cluster's other bonds whole. So an attack by another of the molecules, on another bond or on a capping group may be faster. Most of that search ran on a quicker network that we taught to copy the potential, which then refined the lowest. All structures are closed shells, so no path by way of radicals, or of the solid's own electrons and holes, was searched.", "structures_and_vibrations": "B3LYP-D4 in PySCF, in a C-PCM continuum of water with SMD's radii (but at least 2 Å for metals), then converged the lowest candidates, followed each saddle downhill to both its ends by relaxations in short steps, and gave the vibrations, by differences of its forces. Its basis is def2-SVP on H to F, and def2-TZVP on heavier atoms without the main groups' f functions, with diffuse functions on N, chalcogens and halogens. Every structure, vibration and energy here is from DFT or beyond. ", "energies": "Final energies are single points by PySCF, in the def2-TZVPD basis with density fitting, in SMD's continuum of water at 25 °C, with SMD18's radii for Br and I and at least 2 Å for each metal. Elements past Kr have def2's scalar-relativistic core potentials, and there is no other relativity, no spin–orbit coupling and no counterpoise correction. The second continuum is C-PCM, with 1.2 times the van der Waals radii (1.32 Å for H, and at least 2.4 Å for metals) and no surface tensions. The values in a vacuum are on the same structures. There most ions with two or more negative charges don't bind their last electrons, which only the basis holds in. CCSD(T) is a composite estimate of its basis limit in a vacuum, with ωB97M-V's solvation energy added: Hartree–Fock in quadruple zeta, MP2's correlation extrapolated from triple and quadruple zeta (both by PySCF), and Psi4's DLPNO-CCSD(T) less its local MP2 in triple zeta, with its normal cut-offs, but for a tight one on pairs and looser ones on triples. The bases are jun-cc-pV(n+d)Z for H, B to F and Al to Cl, cc-pwCVnZ for the d block, and aug-cc-pwCVnZ less its highest diffuse shell for the heavier p block, with core potentials from Cu on. The d block's outer cores and the heavier p block's d shells are correlated, and other cores are frozen. On 14 small reactions of ours, the local approximation was 0.014 eV (0.6% of their mean size) from canonical CCSD(T) on average, and at most 0.04 eV (3%), and bound every complex a little too weakly.", "charges_and_bond_orders": "Charges, Wiberg's bond orders (both in intrinsic atomic orbitals) and frontier levels are ωB97M-V's in SMD. Atoms are numbered by their lines in that point's own structure, and angles are in degrees.", "free_energies": "A free energy adds to each method's energy the zero-point and thermal terms of a rigid rotor and harmonic oscillator, with Grimme's free-rotor entropy for soft modes, at 1 mol/L. Each state is the lowest arrangement that was found for it, with no symmetry number or entropy of conformers, so values are for one bond. Changes of conformer and of hydrogen bonds, the moves of protons away from an intermediate's centre or within the reactants' and products' complexes, and a metal's uptake of water are all taken to be fast.", "barriers_and_rates": "The barrier is the largest rise in free energy along the path, from the separate reactants, their complex, or any intermediate that is reached before that rise's top. B3LYP-D4, with estimated thermal terms, judges which minima off the path are so reached. But where such a minimum seemed deep enough to raise the barrier, and its way in lay within about 30 kJ/mol of that top, ωB97M-V at 25 °C settles it for all methods. Every method's barrier is along the path that is lowest by ωB97M-V, which needn't be its own lowest. Rates are Eyring's, with no tunnelling or recrossing. The continuum is that of pure water at 25 °C at every temperature, which is a rough stand-in for a hot or concentrated bath, and its own entropy is counted in the energy. Bringing molecules together costs a gas's entropy here, so a barrier from the separate reactants probably grows too fast with temperature, by roughly 15 kJ/mol in 100 K, and these rates give no reliable activation energy."}, "known_errors": "These calculations missed their check against measurements, in every method. On 31 measured rates of molecules in water, ωB97M-V's barriers are 13 kJ/mol (17%) off on average, which is over a hundredfold in rate. It orders 49 of 53 clearly different pairs of molecules' rates rightly, but its differences are about as far off as the measured ones are large. Against 19 etch rates of Si, Ge and their compounds, each taken as one site's barrier, it's 27 kJ/mol (30%) off, and orders only 16 of 21 clear pairs rightly, so it doesn't predict selectivities. Its 22 activation energies are 30 kJ/mol (51%) too low on average. No molecule tested an oxidation, fluoride's attack on Si, or any bond of Si or Ge but Si–O, and nothing tested HfO₂, ZrO₂, a low-k film or any III–V compound but AlN. For Si–N bonds, ωB97M-V's barriers are 38 kJ/mol (40%) too low on average against six etch rates of silicon nitride, and they wrongly make it faster than silica in dilute HF. In our own tests, three new searches in place of the one, with an earlier and less thorough way of following them up, moved 102 barriers by 4 kJ/mol (6%) on average, 13 of them by over 10, and by at most 26. Converging and vibrating the structures again in a triple-zeta basis on every atom moved 21 smaller cases' barriers by 1.2 kJ/mol (1.4%) on average, and by at most 4. The forces leave out the grid's response. Adding it, on a finer grid, moved 34 structures' free energies by 0.3 kJ/mol on average (0.4% of a typical barrier), and by at most 3.", "separate_reactants": {"about": "The zero of every level is the cluster alone at 1 mol/L, and the etchant together with its waters at 1 mol/L, each in the continuum. The etchant's waters are arranged as in a further search, for forms with fewer hydrogen bonds, whose softer vibrations lower the free energy. ", "cluster": {"centre": "Si6", "centre's_charge": 1.92, "centre's_neighbours": [{"atoms": "Si6–N5", "group": "NH(Si), which leaves", "length_ang": 1.708, "bond_order": 0.77, "charge": -1.23, "hydrogen_bonds_accepted": 0}, {"atoms": "Si6–O7", "group": "OH", "length_ang": 1.647, "bond_order": 0.72, "charge": -0.89, "hydrogen_bonds_accepted": 1, "angle_from_the_leaving_atom": 103}, {"atoms": "Si6–O8", "group": "OH", "length_ang": 1.639, "bond_order": 0.75, "charge": -0.91, "hydrogen_bonds_accepted": 0, "angle_from_the_leaving_atom": 115}, {"atoms": "Si6–O9", "group": "OH", "length_ang": 1.639, "bond_order": 0.75, "charge": -0.91, "hydrogen_bonds_accepted": 0, "angle_from_the_leaving_atom": 114}], "highest_filled_eV": -10.229, "lowest_empty_eV": 0.48, "imaginary_modes_counted_as_real_per_cm": ["21i"]}, "etchant_with_its_waters": {"molecules": "HF₂⁻ + 3 H₂O", "highest_filled_eV": -11.33, "imaginary_modes_counted_as_real_per_cm": ["52i"]}}, "mechanism": "associative: the centre takes a new group, and the bond breaks afterwards", "lowest_path_found": [{"point": "the reactants' complex", "molecules": "Si₂H₇NO₆ + HF₂⁻ + 3 H₂O", "free_energy_at_25_C_kJ_per_mol": {"ωB97M-V": 9.5, "PBE0-D3(BJ)": 3.7, "r²SCAN-D4": -4.7, "LC-ωPBE-D3(BJ)": 17.4, "ωB97M-V in C-PCM": 4.9}, "energy_without_thermal_terms_by_ωB97M-V_kJ_per_mol": -75.9, "centre": "Si6", "centre's_charge": 1.9, "centre's_neighbours": [{"atoms": "Si6–N5", "group": "NH(Si), which leaves", "length_ang": 1.718, "bond_order": 0.75, "charge": -1.23, "hydrogen_bonds_accepted": 0}, {"atoms": "Si6–O7", "group": "OH", "length_ang": 1.628, "bond_order": 0.78, "charge": -0.95, "hydrogen_bonds_accepted": 0, "angle_from_the_leaving_atom": 112}, {"atoms": "Si6–O8", "group": "OH", "length_ang": 1.646, "bond_order": 0.74, "charge": -0.92, "hydrogen_bonds_accepted": 0, "angle_from_the_leaving_atom": 109}, {"atoms": "Si6–O9", "group": "OH", "length_ang": 1.647, "bond_order": 0.73, "charge": -0.91, "hydrogen_bonds_accepted": 1, "angle_from_the_leaving_atom": 112}]}, {"point": "saddle 1", "what": "Between the two ends of its descents, Si6–F10 forms.", "unstable_mode_per_cm": "191i", "that_mode_mostly_changes": ["Si6–F10"], "free_energy_at_25_C_kJ_per_mol": {"ωB97M-V": 54.0, "PBE0-D3(BJ)": 51.7, "r²SCAN-D4": 38.1, "LC-ωPBE-D3(BJ)": 59.5, "ωB97M-V in C-PCM": 51.7}, "energy_without_thermal_terms_by_ωB97M-V_kJ_per_mol": -45.1, "centre": "Si6", "centre's_charge": 1.9, "centre's_neighbours": [{"atoms": "Si6–N5", "group": "NH₂(Si), which leaves", "length_ang": 1.837, "bond_order": 0.54, "charge": -1.0, "hydrogen_bonds_accepted": 0}, {"atoms": "Si6–O7", "group": "OH", "length_ang": 1.641, "bond_order": 0.77, "charge": -0.91, "hydrogen_bonds_accepted": 0, "angle_from_the_leaving_atom": 113}, {"atoms": "Si6–O8", "group": "OH", "length_ang": 1.642, "bond_order": 0.76, "charge": -0.9, "hydrogen_bonds_accepted": 0, "angle_from_the_leaving_atom": 115}, {"atoms": "Si6–O9", "group": "OH", "length_ang": 1.642, "bond_order": 0.74, "charge": -0.96, "hydrogen_bonds_accepted": 0, "angle_from_the_leaving_atom": 101}, {"atoms": "Si6–F10", "group": "F", "length_ang": 2.251, "bond_order": 0.2, "charge": -0.71, "hydrogen_bonds_accepted": 1, "angle_from_the_leaving_atom": 78}]}, {"point": "intermediate 1", "what": "an adduct", "molecules": "Si₂H₈NO₆F + F⁻ + 3 H₂O", "free_energy_at_25_C_kJ_per_mol": {"ωB97M-V": -5.5, "PBE0-D3(BJ)": -5.5, "r²SCAN-D4": -18.1, "LC-ωPBE-D3(BJ)": 0.9, "ωB97M-V in C-PCM": -7.1}, "energy_without_thermal_terms_by_ωB97M-V_kJ_per_mol": -108.9, "centre": "Si6", "centre's_charge": 1.9, "centre's_neighbours": [{"atoms": "Si6–N5", "group": "NH₂(Si), which leaves", "length_ang": 2.013, "bond_order": 0.4, "charge": -0.98, "hydrogen_bonds_accepted": 0}, {"atoms": "Si6–O7", "group": "OH", "length_ang": 1.645, "bond_order": 0.76, "charge": -0.93, "hydrogen_bonds_accepted": 0, "angle_from_the_leaving_atom": 92}, {"atoms": "Si6–O8", "group": "OH", "length_ang": 1.68, "bond_order": 0.68, "charge": -0.89, "hydrogen_bonds_accepted": 1, "angle_from_the_leaving_atom": 85}, {"atoms": "Si6–O9", "group": "OH", "length_ang": 1.686, "bond_order": 0.66, "charge": -0.87, "hydrogen_bonds_accepted": 2, "angle_from_the_leaving_atom": 86}, {"atoms": "Si6–F10", "group": "F", "length_ang": 1.699, "bond_order": 0.52, "charge": -0.64, "hydrogen_bonds_accepted": 0, "angle_from_the_leaving_atom": 176}]}, {"point": "saddle 2", "what": "Between the two ends of its descents, Si6–N5 breaks.", "unstable_mode_per_cm": "142i", "that_mode_mostly_changes": ["N5–Si6"], "free_energy_at_25_C_kJ_per_mol": {"ωB97M-V": 3.6, "PBE0-D3(BJ)": 6.2, "r²SCAN-D4": -8.0, "LC-ωPBE-D3(BJ)": 14.2, "ωB97M-V in C-PCM": 1.1}, "energy_without_thermal_terms_by_ωB97M-V_kJ_per_mol": -92.4, "centre": "Si6", "centre's_charge": 1.93, "centre's_neighbours": [{"atoms": "Si6–N5", "group": "NH₂(Si), which leaves", "length_ang": 2.393, "bond_order": 0.22, "charge": -1.01, "hydrogen_bonds_accepted": 0}, {"atoms": "Si6–O7", "group": "OH", "length_ang": 1.627, "bond_order": 0.79, "charge": -0.93, "hydrogen_bonds_accepted": 0, "angle_from_the_leaving_atom": 85}, {"atoms": "Si6–O8", "group": "OH", "length_ang": 1.642, "bond_order": 0.76, "charge": -0.92, "hydrogen_bonds_accepted": 0, "angle_from_the_leaving_atom": 85}, {"atoms": "Si6–O9", "group": "OH", "length_ang": 1.67, "bond_order": 0.67, "charge": -0.87, "hydrogen_bonds_accepted": 2, "angle_from_the_leaving_atom": 81}, {"atoms": "Si6–F10", "group": "F", "length_ang": 1.655, "bond_order": 0.55, "charge": -0.63, "hydrogen_bonds_accepted": 0, "angle_from_the_leaving_atom": 178}]}, {"point": "the products' complex", "molecules": "SiH₅NO₃ + SiH₃O₃F + F⁻ + 3 H₂O", "free_energy_at_25_C_kJ_per_mol": {"ωB97M-V": -28.0, "PBE0-D3(BJ)": -36.7, "r²SCAN-D4": -50.7, "LC-ωPBE-D3(BJ)": -20.1, "ωB97M-V in C-PCM": -37.1}, "energy_without_thermal_terms_by_ωB97M-V_kJ_per_mol": -124.5, "centre": "Si6", "centre's_charge": 1.98, "centre's_neighbours": [{"atoms": "Si6–N5", "group": "NH₂(Si), which leaves", "length_ang": 3.751, "bond_order": 0, "charge": -1.02, "hydrogen_bonds_accepted": 1}, {"atoms": "Si6–O7", "group": "OH", "length_ang": 1.635, "bond_order": 0.74, "charge": -0.92, "hydrogen_bonds_accepted": 1}, {"atoms": "Si6–O8", "group": "OH", "length_ang": 1.613, "bond_order": 0.81, "charge": -0.96, "hydrogen_bonds_accepted": 0}, {"atoms": "Si6–O9", "group": "OH", "length_ang": 1.625, "bond_order": 0.78, "charge": -0.93, "hydrogen_bonds_accepted": 1}, {"atoms": "Si6–F10", "group": "F", "length_ang": 1.612, "bond_order": 0.62, "charge": -0.59, "hydrogen_bonds_accepted": 0}]}], "barrier": {"at_25_C_kJ_per_mol": {"ωB97M-V": 54.0, "PBE0-D3(BJ)": 51.7, "r²SCAN-D4": 42.8, "LC-ωPBE-D3(BJ)": 59.5, "ωB97M-V in C-PCM": 51.7}, "range_over_the_methods_kJ_per_mol": 16.7, "that_range_as_percent_of_ωB97M-V's_barrier": 31, "by_ωB97M-V_it_runs": "from the separate reactants to saddle 1", "its_parts_by_ωB97M-V_kJ_per_mol": {"energy_in_a_vacuum": -113.5, "the_continuum": 68.4, "zero_point_energy": 26.6, "thermal_enthalpy": -12.2, "minus_T_times_entropy": 84.8}, "the_same_rise_by_the_structures'_B3LYP-D4_kJ_per_mol": 49.7}, "rates": [{"celsius": 25, "barrier_by_ωB97M-V_kJ_per_mol": 54.0, "log10_of_the_rate_per_second_with_1_mol_per_L_of_etchant": {"ωB97M-V": 3.3, "PBE0-D3(BJ)": 3.7, "r²SCAN-D4": 5.3, "LC-ωPBE-D3(BJ)": 2.4, "ωB97M-V in C-PCM": 3.7}, "log10_of_the_dilute_rate_constant_from_the_separate_reactants_by_ωB97M-V_L_per_mol_s": 3.3}, {"celsius": 80, "barrier_by_ωB97M-V_kJ_per_mol": 68.7, "log10_of_the_rate_per_second_with_1_mol_per_L_of_etchant": {"ωB97M-V": 2.7, "PBE0-D3(BJ)": 3.1, "r²SCAN-D4": 5.1, "LC-ωPBE-D3(BJ)": 1.9, "ωB97M-V in C-PCM": 3.1}}], "net_reaction": {"about": "That bond's reaction with the neutral reagent, between separate molecules in the continuum with no explicit water, each at 1 mol/L but for water, which is pure. Against eight measured equilibria, ωB97M-V's net reactions are 28 kJ/mol (109%) too favourable for the four in which HF replaces a borate's OH, and 6 (47%) off on average for the rest. Against the NBS tables (Wagman et al., J. Phys. Chem. Ref. Data 11, Suppl. 2, 1982), ωB97M-V in SMD hydrates a lone HF 14 kJ/mol (43%) too weakly, and a water 4 kJ/mol (16%) too strongly, which by itself makes the side with HF too high.", "smiles": "F + O[Si](O)(O)N[Si](O)(O)O >> N[Si](O)(O)O + O[Si](O)(O)F", "free_energy_at_25_C_kJ_per_mol": {"ωB97M-V": -75.5, "PBE0-D3(BJ)": -70.1, "r²SCAN-D4": -78.8, "LC-ωPBE-D3(BJ)": -70.8, "CCSD(T)": -75.3, "ωB97M-V in C-PCM": -75.8}, "energy_without_thermal_terms_by_ωB97M-V_kJ_per_mol": -60.1}, "other_saddles_or_held_points": {"about": "These are the structures' own B3LYP-D4 energies, with no thermal terms, above the reactants' complex. None is on the paths above.", "list": [{"between": ["the reactants' complex", "an adduct"], "is_a_saddle": true, "energy_kJ_per_mol": 46.0, "changing_bonds_ang": ["Si–F 2.28"]}, {"between": ["intermediate 1", "an adduct"], "is_a_saddle": true, "energy_kJ_per_mol": 55.6, "changing_bonds_ang": ["N–H 1.23", "F–H 1.22"]}]}, "starts_in_the_search": 9869, "series": ["Si(OH)₃ bound to N, in which what changes is the group that leaves", "M(OH)₃–NHM(OH)₃, in which what changes is the element M", "Si(OH)₃–NHSi(OH)₃ with each etchant"], "structures_ang": {"the separate cluster": ["O -0.896 0.297 1.940", "Si 0.588 0.713 1.385", "O 0.859 2.322 1.573", "O 1.784 0.120 2.341", "N 0.717 0.187 -0.244", "Si -0.351 -0.601 -1.319", "O -1.670 -0.917 -0.385", "O -0.733 0.260 -2.660", "O 0.286 -1.947 -2.003", "H -1.456 -0.188 1.298", "H 0.291 2.936 1.086", "H 1.889 -0.842 2.390", "H 1.627 0.395 -0.664", "H -2.486 -1.257 -0.782", "H -1.093 1.152 -2.542", "H 0.642 -2.630 -1.414"], "the reactants' complex": ["O 1.926 0.821 0.967", "Si 0.734 0.828 2.085", "O 1.181 1.773 3.352", "O 0.468 -0.685 2.671", "N -0.679 1.530 1.416", "Si -1.275 1.592 -0.194", "O -0.162 2.161 -1.238", "O -2.598 2.569 -0.239", "O -1.822 0.122 -0.696", "F 2.416 -1.239 -0.626", "F 0.763 -2.790 -0.931", "O -0.698 -1.333 -2.824", "O -1.070 -1.998 0.832", "O 1.413 0.462 -2.588", "H 2.095 0.017 0.422", "H 1.861 1.441 3.958", "H -0.097 -1.259 2.098", "H -1.413 1.692 2.110", "H 0.453 1.537 -1.715", "H -2.474 3.515 -0.068", "H -1.660 -0.646 -0.091", "H 1.594 -2.030 -0.771", "H -0.233 -1.974 -2.249", "H -1.200 -0.783 -2.184", "H -0.436 -2.417 0.200", "H -1.703 -2.689 1.081", "H 0.698 -0.164 -2.852", "H 1.919 -0.053 -1.926"], "saddle 1": ["O -0.574 2.491 -0.623", "Si -0.379 0.970 -1.162", "O -1.750 0.119 -1.211", "O 0.375 1.035 -2.580", "N 0.744 0.148 0.038", "Si 0.546 -1.611 0.531", "O 1.749 -2.128 1.520", "O -0.110 -2.583 -0.618", "O -0.659 -1.477 1.638", "F 2.267 -1.730 -0.915", "F -2.796 -0.118 1.053", "O 1.873 -0.973 -3.330", "O 0.588 1.671 2.439", "O -1.995 2.247 1.685", "H -1.133 2.590 0.189", "H -2.268 0.005 -0.345", "H 0.913 0.255 -2.926", "H 1.705 0.245 -0.319", "H 2.573 -2.270 1.025", "H 0.505 -2.776 -1.342", "H -1.507 -1.003 1.423", "H 0.721 0.707 0.929", "H 2.072 -1.339 -2.417", "H 1.385 -1.673 -3.790", "H -0.359 1.928 2.348", "H 0.616 1.076 3.203", "H -2.681 2.835 2.033", "H -2.423 1.357 1.523"], "intermediate 1": ["O 1.652 -2.106 -1.452", "Si 1.050 -0.615 -1.623", "O 2.150 0.493 -1.140", "O 0.554 -0.467 -3.169", "N -0.389 -0.321 -0.603", "Si -1.327 1.455 -0.733", "O -2.418 1.027 0.421", "O -1.571 1.043 -2.344", "O 0.145 2.136 -0.275", "F -2.047 2.979 -0.943", "F 0.387 -1.190 2.012", "O -2.203 -1.171 2.038", "O 2.265 -2.669 1.061", "O 1.113 1.339 2.322", "H 1.966 -2.365 -0.534", "H 1.723 1.313 -0.807", "H -0.239 0.112 -3.238", "H -1.101 -1.029 -0.820", "H -2.324 0.203 0.958", "H -2.023 1.725 -2.863", "H 0.147 3.106 -0.274", "H 0.871 0.382 2.266", "H -1.213 -1.237 2.137", "H -0.126 -0.516 0.384", "H -2.534 -0.926 2.914", "H 3.113 -2.290 1.341", "H 1.563 -2.106 1.503", "H 0.817 1.694 1.462"], "saddle 2": ["O 1.781 -2.006 -1.474", "Si 1.026 -0.572 -1.564", "O 2.066 0.612 -1.120", "O 0.406 -0.377 -3.074", "N -0.396 -0.390 -0.580", "Si -1.498 1.730 -0.718", "O -2.513 1.114 0.394", "O -1.681 1.369 -2.309", "O 0.012 2.248 -0.224", "F -2.218 3.218 -0.802", "F 0.307 -1.234 2.149", "O -2.262 -1.097 1.920", "O 2.149 -2.681 1.075", "O 0.993 1.314 2.331", "H 2.008 -2.311 -0.547", "H 1.592 1.411 -0.803", "H 0.973 -0.337 -3.859", "H -1.136 -1.054 -0.828", "H -2.367 0.270 0.894", "H -1.091 0.712 -2.724", "H 0.107 3.214 -0.184", "H 0.758 0.353 2.300", "H -1.286 -1.201 2.109", "H -0.181 -0.562 0.413", "H -2.671 -0.891 2.774", "H 2.996 -2.381 1.437", "H 1.452 -2.129 1.540", "H 0.675 1.660 1.475"], "the products' complex": ["O -1.058 -0.818 -2.418", "Si -1.656 -1.327 -0.993", "O -1.627 -0.158 0.154", "O -3.190 -1.861 -1.242", "N -0.694 -2.621 -0.364", "Si 1.735 -0.359 1.383", "O 0.257 -0.177 2.059", "O 2.447 1.021 0.946", "O 1.703 -1.437 0.168", "F 2.660 -0.919 2.577", "F 1.492 2.180 -1.070", "O 1.493 -0.069 -2.382", "O -0.969 2.323 -0.229", "O -0.525 2.521 2.544", "H -0.104 -0.509 -2.447", "H -1.421 0.808 -0.083", "H -3.862 -1.223 -1.527", "H -0.546 -3.406 -1.001", "H -0.517 -0.236 1.436", "H 2.082 1.521 0.138", "H 0.850 -1.955 -0.008", "H -0.040 2.299 -0.593", "H 1.783 -0.648 -1.649", "H 1.501 0.838 -1.967", "H -0.849 2.542 0.722", "H -1.001 -3.003 0.534", "H -0.180 1.603 2.535", "H 0.239 3.070 2.778"]}, "run_times": ["search by a learned potential (OrbMol-v2) plus a model of solvation (28 atoms): 686 s on 32 vCPUs (Intel Xeon).", "convergence of saddles, with the descents to their ends, by B3LYP-D4 in C-PCM water, in PySCF, 4 runs (28 atoms): 666 to 876 s each on 16 vCPUs (AMD EPYC).", "relaxation of the lowest candidates by B3LYP-D4 in C-PCM water, in PySCF, 3 runs (28 atoms): 395 to 424 s each on 16 vCPUs (AMD EPYC, Intel Xeon).", "vibrations by B3LYP-D4 in C-PCM water, in PySCF, 5 runs (28 atoms): 582 to 710 s each on 32 vCPUs (AMD EPYC, Intel Xeon).", "search by a learned potential (OrbMol-v2) plus a model of solvation, 2 runs (12 to 16 atoms): 177 to 333 s each on 16 vCPUs (AMD EPYC).", "relaxation of the lowest candidates by B3LYP-D4 in C-PCM water, in PySCF (16 atoms): 183 s on 8 vCPUs (AMD EPYC).", "vibrations by B3LYP-D4 in C-PCM water, in PySCF (16 atoms): 183 s on 16 vCPUs (AMD EPYC).", "relaxation of the lowest candidates by B3LYP-D4 in C-PCM water, in PySCF, 4 runs (2 to 12 atoms): 12 to 105 s each on 4 vCPUs (AMD EPYC).", "vibrations by B3LYP-D4 in C-PCM water, in PySCF, 4 runs (2 to 12 atoms): 7 to 189 s each on 4 vCPUs (AMD EPYC).", "search by a learned potential (OrbMol-v2) plus a model of solvation, 3 runs (2 to 10 atoms): 11 to 237 s each on 4 vCPUs (AMD EPYC).", "def2-TZVPD single points in PySCF, in four functionals in SMD water, and in ωB97M-V also in C-PCM and a vacuum, 5 runs (28 atoms): 615 to 850 s each on 8 vCPUs (AMD EPYC).", "def2-TZVPD single points in PySCF, in four functionals in SMD water, and in ωB97M-V also in C-PCM and a vacuum, 5 runs (2 to 16 atoms): 11 to 315 s each on 4 vCPUs (AMD EPYC, Intel Xeon)."]}